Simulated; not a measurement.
{"formula": "HgCdCl2", "space_group": "R-3m", "property": "refractive index and optical absorption", "method": {"name": "r²SCAN+rVV10 by independent particles, moved to HSE06's gap, without excitons, local fields, phonons or spin–orbit coupling", "program": "dft", "known_error": "In our tests on 54 crystals with direct gaps over 1.2 eV, it missed the refractive index measured below the gap by 3% on average, while Abbe numbers were about a quarter too high, and absorption near the edge was often only half the measured."}, "notes": ["If p, d or f levels of Hg form a band edge, spin–orbit coupling mixes them, which can shrink the spread between polarisations.", "The onsets share the error of HSE06's gap. In our tests on 150 semiconductors to which it gave 1 to 4 eV, HSE06 missed the measured gap by 0.3 eV on average, and was up to about 1 eV too narrow in ionic ones.", "Coordinates of k are in the reciprocal axes of the conventional cell.", "The remaining notes are on the crystal's structure and ground state.", "The gap of a halide in r²SCAN+rVV10 is typically 25 to 35% too narrow, by our tests."], "caution": "Some of these results are doubtful; see the notes after them.", "structure": {"cell": {"a": 3.756, "c": 30.317}, "sites": [["Hg", "3a", 0, 0, 0], ["Cd", "3b", 0, 0, 0.5], ["Cl", "6c", 0, 0, 0.1179]], "relaxed_in": "r²SCAN+rVV10", "starting_structure": "a calculated one from the Alexandria database"}, "values": {"refractive_index_at_long_wavelengths": 2.03, "electronic_permittivity": 4.13, "refractive_index_at_589_nm": 2.18, "refractive_index_at_589_nm_by_polarisation": {"across c": 2.29, "along c": 1.95}, "birefringence_at_long_wavelengths": 0.203, "birefringence_at_589_nm": 0.336, "abbe_number": null, "onset_of_direct_absorption_at_1_per_μm_eV": 2.92, "onset_above_band_gap_eV": 1.19, "onset_of_direct_absorption_at_10_per_μm_eV": 2.99, "direct_absorption_at_589_nm_per_μm": 0, "efficiency_of_an_ideal_solar_cell_0.5_μm_thick_by_direct_absorption_percent": 2.9}, "ground_state": {"method": "r²SCAN+rVV10", "program": "dft", "energy_above_hull_meV_per_atom": 108, "magnetic_order": "none"}, "notes_on_the_results": {"notes": ["Every transition is moved up by 0.31 eV, which makes the least direct gap 2.92 eV, as in HSE06. The band gap in HSE06 is 1.73 eV, and without phonons nothing is absorbed between the two.", "The transition across r²SCAN+rVV10's least direct gap, at the zone-boundary point k = (0.5, 0, 0.5), is allowed: its Kane energy 2|p|²/m is 3.30 eV, as a mean over polarisations (4.9 across c and 0.16 along c).", "Some polarisation reaches 1 per μm at 2.92 eV, and at 3.51 eV all of them do, a spread of 0.59 eV. By axis, it is first reached at 2.92 eV across c and 3.51 eV along c.", "Up to 10 eV, the mean ε₂, smoothed by 0.1 eV, has peaks of 3.8 at 4.0 eV, 1.9 at 5.2 eV, 4.4 at 7.3 eV and 4.2 at 8.5 eV.", "The mean index rises by 0.1718 from 656 to 486 nm, for an Abbe number of 6.9, which doesn't count, since with phonons the crystal would absorb some of that light across its indirect gap.", "Sunlight (AM1.5G) offers 21.5 mA/cm² above the band gap of 1.73 eV, of which a film 500 nm thick on a mirror, with no reflection at its front, absorbs 2.3 by direct transitions. With only the radiative loss of a perfect absorber with that gap, a film's efficiency would be 2.9%. With so indirect a gap a real film also absorbs with a phonon's help, as silicon does, and could be far more efficient.", "Spin–orbit coupling, which is left out, narrows the least direct gap by 0.07 eV, and may move the onsets by as much.", "The remaining notes are on the crystal's structure and ground state.", "The crystal's strongest bonds, judged by their lengths, formed layers before its relaxation, and now form a three-dimensional network."]}, "run_times": {"this_property": ["HSE06 single point with band energies (4 atoms, 144 k-points, bands at 2 k-points): 9 s on 16 vCPUs (AMD EPYC).", "r²SCAN+rVV10 single point with independent-particle optics (4 atoms, 169 k-points, 50 bands, k·p interpolation between the k-points): 16 s on 4 vCPUs (AMD EPYC).", "r²SCAN+rVV10 single point with independent-particle optics (4 atoms, 169 k-points, 1 k-point for the optics, 10 empty bands): 6 s on 4 vCPUs (AMD EPYC).", "Together these used 3.9 vCPU-minutes."]}}